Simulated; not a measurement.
{"formula": "Tl2MnSnTe4", "space_group": "I-42m", "property": "dielectric response", "method": {"name": "r²SCAN+rVV10 finite displacements for the vibrations and the Born charges, by forces and Berry phases, and PBEsol+U (U = 3.9 eV on Mn) perturbation theory for the electronic permittivity, at 0 K, in its magnetic order", "program": "dft", "known_error": "In our tests on magnetic insulators, nearly all with a U, PBEsol's electronic permittivity on its own structures was typically 17% above the measured one (17 crystals, whose mean errors ran from 5 to 40%), and in CrN, where it stood in as it does here, both permittivities were about 35% above those of one measured film."}, "notes": ["The indices and the reflectance, at normal incidence, hold well below the gap and above the vibrations, and the polarisability is by Clausius and Mossotti's relation. A single permittivity is a mean over directions, and the single index and the reflectance follow from the mean electronic permittivity. The principal indices are listed lowest first, and the birefringence is their spread.", "Tensors have x along a and y in the plane of a and b, and a Born tensor is that of the atom at its site's listed position, with a row for each direction of the field.", "The listed frequencies are harmonic, at Γ and transverse, with each degenerate set given once. Stability away from Γ wasn't calculated.", "The static permittivity is for a cell that keeps its shape, so it leaves out any part from a piezoelectric strain.", "The values leave out spin–orbit coupling.", "The remaining notes are on the crystal's structure and ground state.", "Without a U, the gap in r²SCAN+rVV10 of a compound with moments on an open d shell can be several times too narrow.", "With spin–orbit coupling a gap in r²SCAN+rVV10 is usually too narrow, so it needn't be nearer the real one than the gap without.", "r²SCAN+rVV10 can choose the wrong magnetic order, or give one to a crystal that really has none."], "caution": "Some of these results are doubtful; see the notes after them.", "values": {"static_permittivity": 30.8, "electronic_permittivity": 13.9, "ionic_permittivity": 16.9, "refractive_index": 3.73, "principal_refractive_indices": [3.692, 3.692, 3.791], "birefringence": 0.1, "reflectance_below_the_gap": 0.333, "electronic_polarisability_Å3_per_formula_unit": 49.7, "static_permittivity_tensor": [[27.2, 0, 0], [0, 27.2, 0], [0, 0, 38.0]], "electronic_permittivity_tensor": [[13.6, 0, 0], [0, 13.6, 0], [0, 0, 14.4]], "born_charges_e": [{"site": "Tl", "mean": 2.49, "tensor": [[2.63, 0, 0], [0, 2.78, 0], [0, 0, 2.07]]}, {"site": "Mn", "mean": 2.14, "tensor": [[1.59, 0, 0], [0, 1.59, 0], [0, 0, 3.26]]}, {"site": "Sn", "mean": 2.86, "tensor": [[2.61, 0, 0], [0, 2.61, 0], [0, 0, 3.35]]}, {"site": "Te", "mean": -2.5, "tensor": [[-2.4, 0.08, -0.21], [0.08, -2.4, -0.21], [-0.2, -0.2, -2.69]]}], "infrared_active_frequencies_cm-1": [25, 26, 40, 50, 77, 86, 152, 165, 181, 203], "permittivity_that_each_adds": [6.64, 1.12, 4.64, 0.03, 2.52, 0.1, 0.08, 1.12, 0.63, 0.01], "other_optical_frequencies_cm-1": [36, 75, 76, 103, 132], "highest_polar_longitudinal_frequency_cm-1": 203}, "structure": {"cell": {"a": 8.52, "c": 7.067}, "sites": [["Tl", "4c", 0, 0.5, 0], ["Mn", "2a", 0, 0, 0], ["Sn", "2b", 0, 0, 0.5], ["Te", "8i", 0.1774, 0.1774, 0.2491]], "relaxed_in": "r²SCAN+rVV10", "starting_structure": "a measured one from the Crystallography Open Database"}, "ground_state": {"method": "r²SCAN+rVV10", "program": "dft", "energy_above_hull_meV_per_atom": 0, "magnetic_order": "antiferromagnetic"}, "notes_on_the_results": {"notes": ["Those differ slightly, which adds to the error of any difference between the runs, and can by itself fail a check.", "Perturbation theory here doesn't take r²SCAN with spin, so the electronic permittivity is PBEsol+U's, on the same structure. HSE06 gave no electronic permittivity. The response to a field didn't converge with the k-points of our usual mesh, and no finer one was run. So PBEsol stood in for HSE06, with a U of 3.9 eV on Mn. In our tests PBEsol+U's value was 8 to 34% above HSE06's in seven magnets, and 81% in one with a narrow gap, so it doesn't compare well with another crystal's in HSE06.", "Of the 16.9 that the ions add to the mean permittivity, 6.64 comes from the vibration at 25 cm⁻¹ (kinetic energy 63% Tl and 27% Te), 4.64 from that at 40 cm⁻¹ (57% Tl and 29% Te) and 2.52 from that at 77 cm⁻¹ (85% Te). The polar vibrations' mean frequency, weighted by what each adds and taken over inverse squares, is 33 cm⁻¹.", "The lowest optical vibration's kinetic energy is 63% Tl and 27% Te, and the highest one's 35% Mn, 34% Sn and 31% Te.", "With so narrow a gap the electronic permittivity can be far off.", "A comparison in PBEsol, with a U of 3.9 eV on Mn, without dispersion forces, on the crystal relaxed again, gave no result. In PBEsol+U the least direct gap is only 0.23 eV, under our limit of 0.3 eV, below which the response to a field may not be converged. That relaxation, and any run in PBEsol with phonons or Berry phases, count in this record's times, but not in its values.", "A separate calculation in HSE06, on the structure that is given, and free to go on to a finer k-mesh, gave a mean electronic permittivity of 10.92."]}, "run_times": {"this_property": ["r²SCAN+rVV10 finite-difference Γ-point phonons with their ground state (16 atoms, 72 k-points, spin-polarised): 11 min on 16 vCPUs (Intel Xeon).", "r²SCAN+rVV10 single point with Berry-phase polarisation, 5 runs (16 atoms, 150 k-points, spin-polarised): 26 s to 1.8 min each on 16 vCPUs (AMD EPYC), summing to 4.8 min.", "r²SCAN+rVV10 single point with Berry-phase polarisation, 6 runs (16 atoms, 150 k-points, spin-polarised): 2.7 to 11 min each on 4 vCPUs, summing to 31 min.", "HSE06 single point (16 atoms, 3×3×3 k-mesh, spin-polarised): 55 s on 16 vCPUs (AMD EPYC).", "HSE06 DFPT permittivity and Born charges with their ground state (16 atoms, 3×3×3 k-mesh, spin-polarised): 31 min on 32 vCPUs (AMD EPYC).", "PBEsol+U single point, 7 runs (16 atoms, spin-polarised): from 13 s (3×3×3 k-mesh, light settings) to 42 s (128 k-points) on 4 vCPUs, summing to 2.6 min.", "PBEsol+U search for the lowest filling of the orbitals, 2 runs (16 atoms, 8 k-points, spin-polarised, light settings): 15 to 20 s each on 4 vCPUs.", "PBEsol+U single point with band energies, 4 runs (16 atoms, spin-polarised): from 46 s (96 k-points, bands at 6 k-points) to 3.1 min (72 k-points, bands at 55 k-points) on 4 vCPUs, summing to 5.9 min.", "PBEsol+U single point with band energies, 2 runs (16 atoms, 96 k-points, spin-polarised): 22 s (bands at 16 k-points) and 39 s (bands at 55 k-points) on 16 vCPUs (AMD EPYC).", "PBEsol+U DFPT permittivity and Born charges with their ground state (16 atoms, 72 k-points, further k-points of its own for the field's response, spin-polarised): 3.6 min on 16 vCPUs (AMD EPYC).", "r²SCAN+rVV10 finite-difference Γ-point phonons with their ground state (16 atoms, 300 k-points, spin-polarised): 36 min on 16 vCPUs (AMD EPYC).", "PBEsol+U relaxation, 2 runs (16 atoms, spin-polarised): 14 s (96 k-points, 2 steps) and 19 s (36 k-points, 7 steps) on 16 vCPUs (AMD EPYC).", "Together these used 35 vCPU-hours."]}}